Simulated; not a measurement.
{"formula": "La8Sn5S", "space_group": "I-4", "property": "relaxed structure and formation energy", "method": {"name": "r²SCAN", "program": "dft", "known_error": "On alloys and other crystals with few anions or none in our tests, it missed measured formation enthalpies by 0.05 eV per atom and volumes by 1.5% on average. Its competing phases and elements may have used any of our builds. Put on one zero, their energies agreed within 0.13 meV per atom in nine of ten, but about one magnetic run in fifty ended in another state."}, "notes": ["The values with spin–orbit coupling rest on a further run, with no atom moved and the spins started along c. All the others leave it out.", "The hull is built from a list of measured and predicted phases of these elements, in the same method. Most of those were relaxed by a learned potential and then loosely by DFT, which in a few left the potential's cell as it was.", "The states at the Fermi level are averaged over about 0.1 eV.", "A label such as La1 counts that element's sites, in the structure's order.", "The formation energy is relative to double hcp La, grey Sn and orthorhombic S₈.", "Our list of phases has no other structure of this formula, so none was compared."], "caution": "Some of these results are doubtful; see the notes after them.", "values": {"formation_energy_eV_per_atom": -1.059, "energy_above_hull_meV_per_atom": 81, "cohesive_energy_eV_per_atom": 4.68, "band_gap_eV": 0.0, "states_at_fermi_level_per_eV_per_atom": 0.65, "unenhanced_sommerfeld_coefficient_mJ_per_K2_per_mol_of_atoms": 1.54, "density_g_per_cm3": 6.31, "volume_Å3_per_atom": 32.66, "magnetic_order": "ferromagnetic", "kind_of_order_is_decided_in_this_method": false, "net_moment_μB_per_formula_unit": 1.8, "formation_energy_with_spin_orbit_eV_per_atom": -1.062, "band_gap_with_spin_orbit_eV": 0.0, "dimensions_of_bonding": 3, "is_polar": false, "nearest_neighbours_Å": {"La–S": 3.06, "La–Sn": 3.21}, "neighbours": {"La1": "5 Sn at 3.21 to 3.50 Å, 1 S at 3.58 Å and 3 La (1 at 3.72, 1 at 3.74 and 1 at 3.76 Å)", "La2": "1 S at 3.06 Å, 5 Sn at 3.22 to 3.60 Å and 3 La (1 at 3.72, 1 at 3.74 and 1 at 4.00 Å)", "Sn1": "8 La (4 at 3.21 and 4 at 3.56 Å)", "Sn2": "8 La at 3.22 to 3.60 Å", "S": "8 La (4 at 3.06 and 4 at 3.58 Å)"}, "lowest_mixture_of_other_formulas": [{"formula": "La5Sn3S", "space_group": "P6_3/mcm", "share_of_atoms": 0.643, "formation_energy_eV_per_atom": -1.285, "structure_is_by_analogy": true}, {"formula": "La5Sn3", "space_group": "P6_3/mcm", "share_of_atoms": 0.191, "formation_energy_eV_per_atom": -0.832, "structure_is_from": "the Materials Project"}, {"formula": "La4Sn3", "space_group": "I-43d", "share_of_atoms": 0.167, "formation_energy_eV_per_atom": -0.931, "structure_is_by_analogy": true}], "energy_above_that_mixture_meV_per_atom": 81}, "structure": {"cell": {"a": 9.649, "c": 9.823}, "sites": [["La", "8g", 0.073, 0.3191, 0.94], ["La", "8g", 0.0689, 0.1952, 0.3003], ["Sn", "2a", 0, 0, 0], ["Sn", "8g", 0.1226, 0.2475, 0.623], ["S", "2c", 0, 0.5, 0.25]], "relaxed_in": "r²SCAN", "before_relaxation": {"source": "a guess, made by putting other elements into a known structure and scaling its cell", "space_group": "I-4", "cell": {"a": 9.664, "c": 9.661}, "sites": [["La", "8g", 0.0715, 0.3197, 0.9426], ["La", "8g", 0.0732, 0.1781, 0.3034], ["Sn", "2a", 0, 0, 0], ["Sn", "8g", 0.126, 0.2488, 0.6235], ["S", "2c", 0, 0.5, 0.25]]}}, "notes_on_the_results": {"notes": ["DFT reaches this structure both by itself and after a learned potential has taken the relaxation's first steps. No distortion of lower symmetry was looked for, except any that an order of spins or orbitals brings, so the crystal may be unstable against one.", "The magnetic order is undecided, since the lowest states are too close to rank with confidence. DFT often gives a metal weak moments that the real one lacks, so this one's may not be real.", "Its states at the Fermi level have no value with spin–orbit coupling, since the ground state and the further runs with it and without it don't all have the same net moment, which may or may not be the coupling's doing."]}, "run_times": {"relaxation_and_ground_state": ["The learned potential PET-MAD, first guess at the structure, which DFT may not use (14 atoms): 10 s on 4 vCPUs (AMD EPYC).", "r²SCAN single point, 3 runs (14 atoms): from 22 s (72 k-points, light settings) to 33 s (3×3×3 k-mesh, spin-polarised) on 4 vCPUs (AMD EPYC), summing to 86 s.", "r²SCAN single point, 11 runs (14 atoms): from 16 s to 89 s (both of those: 72 k-points, spin-polarised, light settings) on 16 vCPUs (AMD EPYC), summing to 8.3 min.", "r²SCAN relaxation, 3 runs (14 atoms): from 22 s (96 k-points, 4 steps) to 58 s (32 k-points, spin-polarised, 6 steps) on 16 vCPUs (AMD EPYC), summing to 2.1 min.", "r²SCAN single point with band energies (14 atoms, 192 k-points, bands at 89 k-points, spin-polarised): 99 s on 16 vCPUs (AMD EPYC).", "r²SCAN single point with density of states (14 atoms, 45 k-points, 360-point k-mesh for the density of states, spin-polarised): 41 s on 16 vCPUs (AMD EPYC).", "r²SCAN+SOC single point with density of states (14 atoms, 45 k-points, 360-point k-mesh for the density of states): 2.4 min on 16 vCPUs (AMD EPYC).", "Together these used 4.1 vCPU-hours."]}}